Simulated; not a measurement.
{"formula": "NdB3O6", "space_group": "C2/c", "property": "effective masses", "method": {"name": "r²SCAN without spin–orbit coupling or phonons, as the bare bands' conductivity masses, averaged over each edge's carriers at 300 K", "program": "Our DFT code and BoltzTraP2 26.3.1", "known_error": "We have no test with 4f electrons in the core, and in our tests against HSE06 with spin–orbit coupling, r²SCAN's mean masses were 8% off for the electrons of 12 semiconductors and 13% off for the holes of nine, which were mostly too light."}, "notes": ["A carrier's mass is the harmonic mean over directions.", "The distance to the next band is the least at one k-point, among the states within 0.1 eV of the edge.", "Real 4f levels, which are left out, can lie within the gap, and then take the place of a band edge.", "Coordinates of k are in the reciprocal axes of the conventional cell.", "The remaining notes are on the crystal's structure and ground state.", "A real form can lie above another if it is made at high pressure or temperature. DFT can also misrank two forms, as r²SCAN puts rutile above anatase, and hcp Co above bcc.", "Nd is calculated as trivalent, with its 4f electrons held in the core, so their moment and levels are left out. Its PAW file is pslibrary's, regenerated with an added f projector that was set by agreement with VASP.", "The gap in r²SCAN is usually too narrow, but the 4f levels that are left out, above all Pr's and Tb's, can really lie inside a wide gap, and make the real one narrower still."], "caution": "The crystal's structure or ground state is in some doubt; see the notes after the results.", "values": {"electron_mass_mₑ": 2.5, "electron_masses_by_direction_mₑ": {"along b": 1.4, "at 9° from c": 2.2, "at 9° from the normal to the bc plane": 16}, "electron_density_of_states_mass_mₑ": 7.1, "effective_density_of_conduction_states_at_300_K_per_cm3": 4.7e+20, "conduction_bottom_at": "near k = (0, 0.4, 0)", "distance_to_the_next_conduction_band_eV": 0.29, "hole_mass_mₑ": 2.4, "hole_masses_by_direction_mₑ": {"normal to the bc plane": 1.2, "along c": 4.4, "along b": 6.2}, "hole_density_of_states_mass_mₑ": 4.0, "effective_density_of_valence_states_at_300_K_per_cm3": 2e+20, "valence_top_at": "near k = (0, 0.76, 0)", "distance_to_the_next_valence_band_eV": 0.13}, "structure": {"cell": {"a": 9.8, "b": 8.102, "c": 6.37, "beta": 126.56}, "sites": [["Nd", "4e", 0, 0.1984, 0.25], ["B", "4e", 0, 0.7791, 0.25], ["B", "8f", 0.2254, 0.433, 0.0839], ["O", "8f", 0.1022, 0.3123, 0.9926], ["O", "8f", 0.1056, 0.1118, 0.712], ["O", "8f", 0.2006, 0.4121, 0.5009]], "relaxed_in": "r²SCAN", "starting_structure": "a measured one from the Crystallography Open Database"}, "ground_state": {"method": "r²SCAN", "program": "our DFT code", "energy_above_hull_meV_per_atom": 11, "magnetic_order_without_4f_moments": "none"}, "notes_on_the_results": {"notes": ["The remaining notes are on the crystal's structure and ground state.", "The crystal lies 11 meV per atom above another structure of this formula, one from the Materials Project in space group Pnma."]}, "run_times": {"this_property": ["Our DFT code, r²SCAN single point with band energies, 5 runs (20 atoms, 48 k-points): from 9 s (bands at 74 k-points) to 16 s (bands at 320 k-points) on 16 vCPUs (AMD EPYC), summing to 66 s.", "Our DFT code, r²SCAN single point with band energies, 2 runs (20 atoms, 48 k-points): 9 s (bands at 8 k-points) and 9 s (bands at 1 k-point) on 4 vCPUs (AMD EPYC).", "BoltzTraP2, band interpolation and Boltzmann transport (20 atoms, 5 bands, 598 irreducible k-points): 32 s on 4 vCPUs (AMD EPYC).", "Together these used 21 vCPU-minutes."]}}